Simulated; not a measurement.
{"formula": "Fr2PaOCl5", "space_group": "I4mm", "property": "band gap", "method": {"name": "HSE06, without phonons or spin–orbit coupling, but for the values that name the coupling", "program": "dft", "known_error": "In our three tests on gaps that end in an empty f level, HSE06 without spin–orbit coupling lay 0 to 1.1 eV above the measured optical gap."}, "notes": ["The change that spin–orbit coupling makes to the gap is from HSE06 made self-consistent with it.", "The remaining notes are on the crystal's structure and ground state.", "Nearly all the compounds of Fr from which the hull is built are copies of like elements' compounds, so a missing competing phase is likelier than usual.", "Few compounds of Pa have been made, so a missing competing phase is likelier than usual."], "values": {"band_gap_eV": 5.25, "gap_type": "direct", "valence_top_at": "Γ", "conduction_bottom_at": "Γ", "least_direct_gap_eV": 5.25, "band_gap_with_spin_orbit_eV": 4.95, "gap_type_with_spin_orbit": "indirect, but nearly direct", "least_direct_gap_with_spin_orbit_eV": 4.97}, "structure": {"cell": {"a": 7.483, "c": 10.43}, "sites": [["Fr", "4b", 0, 0.5, 0], ["Pa", "2a", 0, 0, 0.2376], ["O", "2a", 0, 0, 0.0611], ["Cl", "2a", 0, 0, 0.4903], ["Cl", "8c", 0.2511, 0.2511, 0.2507]], "relaxed_in": "r²SCAN+rVV10", "starting_structure": "a guess, made by putting other elements into a known structure and scaling its cell"}, "ground_state": {"method": "r²SCAN+rVV10", "program": "dft", "energy_above_hull_meV_per_atom": 0, "band_gap_eV": 3.65, "band_gap_with_spin_orbit_eV": 3.38, "magnetic_order": "none"}, "run_times": {"this_property": ["HSE06 single point with band energies, 2 runs (9 atoms, 16 k-points): 32 s (bands at 2 k-points) and 83 s (bands at 3 k-points) on 16 vCPUs.", "HSE06+SOC single point with band energies (9 atoms, 16 k-points, bands at 2 k-points): 5.0 min on 32 vCPUs (Intel Xeon).", "Together these used 3.2 vCPU-hours."]}}